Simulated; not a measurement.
{"film": "amorphous In–Ga–Zn oxide (In:Ga:Zn = 1:2:1)", "defect": "a doubly ionised oxygen vacancy", "series": "Oxygen vacancies in whole cells of amorphous In–Ga–Zn oxides, from film to film", "method": "Plane-wave PAW DFT in our DFT code, at the one k-point (¼, ¼, ¼) and at the film's own fixed lattice. r²SCAN found the structures, with the middle of a smooth cutoff at 330 eV in the searches and then at 540 eV. HSE06, DD-PBE0 and HISS are single points at those structures, at 510 eV. DD-PBE0 has 1/ε∞ = 0.287 of exact exchange, by the film's calculated ε∞, and HISS is a double range-separated hybrid. An even number of electrons was relaxed without spin, and then tested for a lower magnetic state in r²SCAN, but not in the hybrids. \"HSE06, relaxed\" has each structure converged again in HSE06. The search alone was at the k-point (½, ½, ½). A site is named by the metals about its O in the perfect film. A vacancy's site is the O's place that is left over when all O are matched to those by the least movement. The vacancy was relaxed at every O, and again with each near O halfway into it. Further starts came from a learned potential, which relaxed nine hard shakes at every O, and annealed the 16 lowest sites for 16 ps at up to 900 K. The neutral vacancy was relaxed at every O and about the lowest ionised forms, with metals drawn together, but had no anneal of its own, which may raise the level. A neutral form counts only if it keeps its electrons, though one that gives them to the conduction band may lie lower. A minimum or a hop wasn't kept if its atoms that move over 0.5 Å (16 or more, for a neutral form) form a chain across the cell, and so join their own images. A glass can relax for good when it's disturbed. So at low or limiting minima the defect was undone and the film relaxed, and any gain of over 0.05 eV was added back there, and at each minimum that is nearer to that film than to the first. That test can miss a gain, so a low site may still owe some of its depth to one. It can also find a gain that a form hadn't taken, which puts that form too high. A vacancy's O was put back in its own place and in other holes, 24 of them for the lowest sites. Hops between those minima were then tried in rounds, the likeliest to carry the flow first, by nudged elastic bands, and each saddle was converged and relaxed down both sides. It gets the lesser of their gains, and lies no lower than either. A converged elastic band also joins its own ends, at its top, and a low one that failed to was run longer, with twice the images. A band can step over a narrow saddle or a gain, or pass through a minimum or a hop that spans the cell, and so may join its ends too low. A minimum's chain across the cell was counted from the first film. But once the search had ended, up to two refused minima of charge +2 were tested further, if they lay over 0.05 eV under the lowest and had no chain as counted from a film that had relaxed for good. Each was kept if it stayed that low after more tests for a gain, and also after allowing for its change against plain vacancies in a cell four times as large. A gain that those tests found was also added back at any kept minimum that is nearer to its film than to every earlier one. The long-range barrier is the top of the lowest way that was found from a site to its own periodic image, over the cell's lowest site, without the zero-point energy. The diffusivity D is that of one defect in equilibrium on the whole periodic network, as the mean of three axes. The search aims at the lowest way in any direction, so D is often that of one channel, which repeats from cell to cell. Rates are from harmonic transition-state theory with quantum modes and no thermal expansion, times Skodje and Truhlar's tunnelling factor for a parabolic barrier. A prefactor is one saddle's rate divided by exp(−barrier/kT), so it includes the zero-point energy, which the barrier leaves out. Every method's rate has r²SCAN's prefactor, in which any other mode within 15 cm⁻¹ of zero counts as 15. The modes are the whole cell's, at the search's settings. A site's share of the time includes its vibrations' free energy, and a rate from the lowest site counts only for that site's share. Only the sites and saddles that matter most were converged at 540 eV, and have their own hybrids and modes. The rest keep the search's energies, moved as those moved on average, though a hybrid can reorder them by a few tenths of an eV. A linear fit of ours, of the hybrids' energies to interatomic distances, then picked any further minima of charge +2 that a hybrid might put under the lowest, and up to three of those were converged too. One was passed over if it lay in another relaxed film, or if its own or a neighbour's undoing showed a gain in r²SCAN, or by that fit one of over half its depth in a hybrid. No value is the fit's. It also picked saddles to converge, where their assumed heights made a hybrid's way across seem too low or too high. A step's free energy is never taken as lower than that of either end. Where unconverged minima more than halved D in that way, the weightiest were converged too. A missed hop would make D too low, and a missed deeper site too high. A real film also has rarer and deeper sites than one cell, and other defects that trap, so fewer defects should move more slowly there. A formation energy has the Fermi level at the same method's conduction edge, with the atoms at rest, counts O from ½O₂ and H from ½H₂, and has Kumagai and Oba's correction for a charge's images, as the mean over the cell's converged structures at that charge. The level is the Fermi level at which the lowest forms that were found at the two charges tie, wherever they lie in the cell. It's counted from that edge, so one in the gap is negative. D is the vacancy's, as the net flow of O that it carries, and not a tracer's. D at the edge is for the Fermi level at the conduction edge, if the ionised vacancy freely becomes the cell's lowest neutral one, which is assumed not to move. That one's hops would raise it, and a lower neutral form would lower it. It leaves out the charge +1, and the change in vibrations between those two. In, Ga and Zn count as bonded to O within 2.65, 2.35 and 2.5 Å, and to H within 2.45, 2.2 and 2.25. A bond to O is broken or made if it passes that by 0.15 Å on both sides. Each quantity is over those cells that have it. Without the gains that were added back, r²SCAN's mean barrier in the search would be 1.76 eV and not 1.52.", "film's_making": "The film is modelled by 8 cubic, periodic and stoichiometric cells of 171 atoms, with no surface and no hydrogen of their own. A learned potential cooled each from a melt, at 10 K/ps from 1,900 to 700 K, at no pressure. r²SCAN relaxed the cells to zero pressure, though a cube keeps a shear stress of about 1 GPa, and aged them: it put a vacancy (neutral, and +2) or a proton at each O, or a hydride beside each metal atom, relaxed, undid that and relaxed again, and kept any form that was over 0.04 eV lower with no O–O or metal–metal bond. A wider search can still find lower ones. A sputtered or ALD film isn't made so, and its structure may differ.", "known_errors": {"sites": "In six cells of different compositions, r²SCAN's search for the ionised vacancy went on with more starts at every O, about 65% more hops and a longer anneal at 1,000 K, which lowered the lowest site in two, by 0.05 and 0.15 eV (2 and 10% of the long-range barrier). None of those cells was of lowered density. A minimum that is nearer to several relaxed films than to the first takes the greatest of their gains, which may be too much. At the search's own sites every method takes r²SCAN's gain, which the lowest has in about a third of the cells. Some of a site's depth in a hybrid may be a gain of the film's that r²SCAN lacks. The remaining tests were of defects at single sites in such films. Forms in five compositions were relaxed again in cells eight times as large, in r²SCAN at the lower cutoff and with no new search. Some bare vacancies then gave their electrons to the band, and fell by 0.4 to 1.5 eV (30% of r²SCAN's gap or more), so the small cell can hold forms that a film wouldn't. They were all three neutral ones whose filled level lay within 0.3 eV of the conduction edge, three of 13 from there to 0.7, and seven of nine at +1 within 0.6, but none of 13 deeper forms. With electrons kept at the defect, 39 levels moved by 0.05 eV (root mean square; 4% of that gap), and 81 formation energies by 0.06, but 20 others, in which more than five atoms move over 0.5 Å, by 0.18 (15%). At the same structures, 16 r²SCAN levels differed in VASP by 0.04 eV, and 40 formation energies by 0.07 (root mean squares; 3 and 5% of the gap). From each method's conduction edge, 29 levels lay on average 0.57 eV higher in r²SCAN than in the RPA with G₀W₀'s edge, and 0.40 higher in HSE06 (19 and 14% of G₀W₀'s gap). DD-PBE0's and HISS's differed from the RPA's by 2 and 5% of it (root mean squares), though their gaps are 17% wider.", "diffusion": "An ionised vacancy's change fills much of so small a cell, so one cell's figures are rough. In six cells of different compositions, r²SCAN's search went on with more starts at every O, about 65% more hops and a longer anneal at 1,000 K. That found a lower way across in three, by 0.10 to 0.32 eV, and moved the barrier by 0.13 eV (root mean square; 9%) and D at 300 °C by 0.9 of a decade. In 12 cells the lowest site and the two weightiest saddles were converged again in a cell eight times as large, in r²SCAN at the lower cutoff and with no new search. The heights of 19 saddles moved by 0.27 eV (root mean square; 19% of the mean barrier), and by up to 0.8, while 5 didn't converge. None of those cells was of lowered density. A minimum that is nearer to several relaxed films than to the first takes the greatest of their gains, which may be too much. At the search's own sites every method takes r²SCAN's gain, which the lowest has in about a third of the cells. Some of a site's depth in a hybrid may be a gain of the film's that r²SCAN lacks. The remaining tests were of single hops in such films. At the full cutoff and with opposite finite differences, 12 hops' r²SCAN prefactors moved by 0.08 of a decade (root mean square; 20%), but the harmonic approximation itself wasn't tested. At the same structures, 31 r²SCAN barriers differed in VASP by 0.05 eV (root mean square; 6%). Against the RPA at the same structures, 36 barriers of defects with H were on average 12% lower in r²SCAN, and 7 to 8% in HSE06 and DD-PBE0, while HISS's scattered by 12%. For 24 of bare vacancies, the root mean square difference was 5% in HSE06 and DD-PBE0, 10% in r²SCAN and 14% in HISS."}, "lab_check": {"sites": "We found no measured thermodynamic level or formation energy of this defect in an amorphous film, so those and their trends with composition are unchecked. In crystalline ZnO, each method makes the vacancy deep, with no stable +1 charge, as is observed. Its filled level's depth there was 32% (1.0 eV) less than its absorption peak's energy in HSE06, which misses our bar of 0.8 eV, and 9 to 11% less in DD-PBE0 and HISS. With no bar set, 53 neutral vacancies' filled levels in amorphous InGaZnO₄ were compared with the mean optical depths of states in two sorts of transistor, which were put down to vacancies only by comparison with DFT. On average HSE06's were 17 and 31% too shallow, DD-PBE0's 36 and 13% too deep, and HISS's within 15%. HSE06's gap of amorphous InGaZnO₄ is 21% under measured ones, and DD-PBE0's and HISS's are 8 to 9% over.", "diffusion": "We found no measured barrier or rate that is known to be this defect's, so these values are unchecked. Models of films' anneals and transistors' drift that were built on like calculations have missed their tests against measurements."}, "density_g/cm³": 5.66, "cells": 8, "the level (+2/0) between a cell's lowest forms, from the conduction edge, in eV": {"cells": 8, "mean": {"r²SCAN": 0.29, "HSE06": 0.07, "DD-PBE0": -0.36, "HISS": -0.22, "HSE06, relaxed": 0.02}, "standard_deviation": {"r²SCAN": 0.17, "HSE06": 0.18, "DD-PBE0": 0.19, "HISS": 0.2, "HSE06, relaxed": 0.19}, "least": {"r²SCAN": -0.02, "HSE06": -0.28, "DD-PBE0": -0.71, "HISS": -0.57, "HSE06, relaxed": -0.32}, "most": {"r²SCAN": 0.46, "HSE06": 0.31, "DD-PBE0": -0.1, "HISS": 0.07, "HSE06, relaxed": 0.28}}, "a cell's lowest formation energy at charge +2, with the Fermi level at the conduction edge, in eV": {"cells": 8, "mean": {"r²SCAN": 2.16, "HSE06": 2.38, "DD-PBE0": 3.31, "HISS": 3.3, "HSE06, relaxed": 2.45}, "standard_deviation": {"r²SCAN": 0.28, "HSE06": 0.28, "DD-PBE0": 0.29, "HISS": 0.29, "HSE06, relaxed": 0.28}, "least": {"r²SCAN": 1.77, "HSE06": 2.05, "DD-PBE0": 2.99, "HISS": 2.95, "HSE06, relaxed": 2.11}, "most": {"r²SCAN": 2.58}}, "a cell's lowest formation energy at charge 0, with the Fermi level at the conduction edge, in eV": {"cells": 8, "mean": {"r²SCAN": 2.75, "HSE06": 2.53, "HSE06, relaxed": 2.49}, "standard_deviation": {"r²SCAN": 0.15, "HSE06": 0.13, "DD-PBE0": 0.14, "HISS": 0.21, "HSE06, relaxed": 0.18}, "least": {"r²SCAN": 2.53, "HSE06, relaxed": 2.15}, "most": {"r²SCAN": 2.99, "HSE06": 2.7, "DD-PBE0": 2.79, "HISS": 3.22, "HSE06, relaxed": 2.69}}, "the long-range barrier at charge +2, in eV": {"cells": 8, "mean": {"r²SCAN": 1.52, "HSE06": 1.56, "DD-PBE0": 1.57, "HISS": 1.67, "HSE06, relaxed": 1.56}, "standard_deviation": {"r²SCAN": 0.21, "HSE06": 0.22, "DD-PBE0": 0.24, "HISS": 0.23, "HSE06, relaxed": 0.22}, "least": {"r²SCAN": 1.27, "HISS": 1.45, "HSE06, relaxed": 1.26}, "most": {"r²SCAN": 1.82, "HSE06": 1.87, "DD-PBE0": 1.92, "HISS": 2.1, "HSE06, relaxed": 1.87}}, "D's activation energy from 100 to 400 °C, in eV": {"cells": 8, "mean": {"r²SCAN": 1.54, "HSE06": 1.52, "DD-PBE0": 1.55, "HISS": 1.65, "HSE06, relaxed": 1.52}, "standard_deviation": {"r²SCAN": 0.22, "HSE06": 0.24, "DD-PBE0": 0.26, "HISS": 0.25, "HSE06, relaxed": 0.24}, "least": {"r²SCAN": 1.2, "HISS": 1.4}, "most": {"r²SCAN": 1.88, "HSE06": 1.9, "DD-PBE0": 1.94, "HISS": 2.09, "HSE06, relaxed": 1.9}}, "the formation energy at charge +2 at the top of the lowest way of hops across a cell, with the Fermi level at the conduction edge, in eV": {"cells": 8, "mean": {"r²SCAN": 3.68, "HSE06": 3.94, "DD-PBE0": 4.89, "HISS": 4.97, "HSE06, relaxed": 4.0}, "standard_deviation": {"r²SCAN": 0.34, "HSE06": 0.33, "DD-PBE0": 0.34, "HISS": 0.31, "HSE06, relaxed": 0.32}, "least": {"r²SCAN": 3.04, "HSE06": 3.33, "DD-PBE0": 4.29, "HISS": 4.45, "HSE06, relaxed": 3.43}, "most": {"r²SCAN": 4.12, "HSE06": 4.47, "DD-PBE0": 5.47, "HISS": 5.56, "HSE06, relaxed": 4.54}}, "log10 of D, in cm²/s, at 100 °C": {"cells": 8, "mean": {"r²SCAN": -22.2, "HSE06": -22.2, "DD-PBE0": -22.5, "HISS": -23.8, "HSE06, relaxed": -22.2}, "standard_deviation": {"r²SCAN": 2.8, "HSE06": 3.0, "DD-PBE0": 3.1, "HISS": 3.0, "HSE06, relaxed": 3.0}}, "log10 of D, in cm²/s, at 200 °C": {"cells": 8, "mean": {"r²SCAN": -17.8, "HSE06": -17.8, "DD-PBE0": -18.1, "HISS": -19.1, "HSE06, relaxed": -17.8}, "standard_deviation": {"r²SCAN": 2.2, "DD-PBE0": 2.4, "HISS": 2.4, "HSE06, relaxed": 2.4}}, "log10 of D, in cm²/s, at 300 °C": {"cells": 8, "mean": {"r²SCAN": -15.0, "HSE06": -15.0, "DD-PBE0": -15.2, "HISS": -16.0, "HSE06, relaxed": -15.0}, "standard_deviation": {"r²SCAN": 1.8, "HSE06": 1.9, "DD-PBE0": 2.0, "HISS": 1.9, "HSE06, relaxed": 1.9}}, "log10 of D, in cm²/s, at 400 °C": {"cells": 8, "mean": {"r²SCAN": -13.0, "HSE06": -13.0, "DD-PBE0": -13.2, "HISS": -13.8, "HSE06, relaxed": -13.0}, "standard_deviation": {"r²SCAN": 1.5, "HSE06": 1.6, "DD-PBE0": 1.6, "HISS": 1.6, "HSE06, relaxed": 1.6}}, "log10 of D at the edge, in cm²/s, at 100 °C": {"cells": 8, "mean": {"r²SCAN": -22.3, "HSE06": -23.1, "DD-PBE0": -31.8, "HISS": -29.8, "HSE06, relaxed": -23.6}, "standard_deviation": {"r²SCAN": 2.8, "HSE06": 3.9, "DD-PBE0": 5.1, "HISS": 5.4, "HSE06, relaxed": 3.8}}, "log10 of D at the edge, in cm²/s, at 200 °C": {"cells": 8, "mean": {"r²SCAN": -17.9, "HSE06": -18.6, "DD-PBE0": -25.2, "HISS": -23.7, "HSE06, relaxed": -18.9}, "standard_deviation": {"r²SCAN": 2.2, "HSE06": 3.0, "DD-PBE0": 4.0, "HISS": 4.2, "HSE06, relaxed": 2.9}}, "log10 of D at the edge, in cm²/s, at 300 °C": {"cells": 8, "mean": {"r²SCAN": -15.0, "HSE06": -15.6}, "standard_deviation": {"r²SCAN": 1.8, "HSE06": 2.4, "DD-PBE0": 3.3, "HISS": 3.4, "HSE06, relaxed": 2.4}}, "log10 of D at the edge, in cm²/s, at 400 °C": {"cells": 8, "mean": {"r²SCAN": -13.0, "HSE06": -13.5, "DD-PBE0": -17.9, "HISS": -16.9, "HSE06, relaxed": -13.7}, "standard_deviation": {"r²SCAN": 1.5, "HSE06": 2.0, "DD-PBE0": 2.8, "HISS": 2.8, "HSE06, relaxed": 2.0}}, "r²SCAN's_energy_at_charge_+2_after_a_plain_relaxation,_over_its_cell's_mean,_by_the_metals_about_the_O_eV": {"InGa3": "-0.44, with a standard deviation of 0.79 over 13 sites", "InGa2Zn": "-0.31, with a standard deviation of 0.77 over 51 sites", "In2Ga2": "-0.25, with a standard deviation of 0.76 over 27 sites", "In2GaZn": "-0.21, with a standard deviation of 0.72 over 49 sites", "Ga3Zn": "-0.18, with a standard deviation of 0.72 over 13 sites", "In2Zn": "-0.15, with a standard deviation of 0.49 over 11 sites", "InGaZn2": "-0.14, with a standard deviation of 0.78 over 44 sites", "In3Ga": "-0.13, with a standard deviation of 0.77 over 19 sites", "In3Zn": "-0.10, with a standard deviation of 0.61 over 10 sites", "Ga2Zn2": "-0.05, with a standard deviation of 0.87 over 22 sites", "In2Ga": "-0.02, with a standard deviation of 0.74 over 63 sites", "GaZn2": "-0.02, with a standard deviation of 0.53 over 17 sites", "InGaZn": "0.02, with a standard deviation of 0.67 over 89 sites", "InGa2": "0.11, with a standard deviation of 0.87 over 136 sites", "In2Zn2": "0.15, with a standard deviation of 0.55 over 14 sites", "GaZn3": "0.19, with a standard deviation of 1.04 over 15 sites", "Ga2Zn": "0.21, with a standard deviation of 0.90 over 109 sites", "Ga3": "0.25, with a standard deviation of 0.91 over 58 sites"}}